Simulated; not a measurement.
{"property": "adsorption energy", "adsorbate": "Ru(EtCp)2", "adsorbate_name": "bis(ethylcyclopentadienyl)ruthenium", "adsorbate_formula": "C14H18Ru", "surface": "bare α-MoO₃(010)", "series": ["Adsorption of compounds of Ru on bare α-MoO₃(010), changing the ligands", "Adsorption of Ru(EtCp)2 on bare oxides, changing the oxide"], "definition": "The energy of the slab with one adsorbate, less those of the relaxed clean slab and the free adsorbate, so that a negative one means binding. It has no zero-point, thermal or spin–orbit term.", "method": "Plane-wave PAW DFT, with a dipole correction and Gaussian smearing of 0.01 eV, extrapolated to none. r²SCAN+rVV10 relaxed the slabs at a cutoff of 570 eV with a shifted 2×2 mesh. rev-vdW-DF2, RPBE-D3 and HSE06-D3 are self-consistent single points on those structures, at 510 eV. D3 is the dftd3 library's, with zero damping for RPBE and Becke–Johnson damping for HSE06. The free adsorbate is in a box, at Γ, relaxed from a conformer that the learned potential OrbMol chose. The DFT code's cutoffs are the middle of a smooth edge, and its single points have its search for lower electronic states. Its runs with the adsorbate are spin-polarised, with a free moment. This state may have a partly filled band, so it and the clean slab also had single points with a shifted 4×4 mesh. Those lower its energy in r²SCAN+rVV10 by 0.05 eV (5% of the first value), and give the values here. The structures were relaxed on the first mesh, from which the levels, moments and other properties come too. The lowest few structures were ranked again on the denser mesh, which gives the other relaxed structures' energies.", "slab": "The slab was cut from the bulk crystal, with one double layer of octahedra, of which the lower Mo and two in three of their O are held. Its cell has 54 O and 18 Mo, and one adsorbate on one side, which is 0.77 per nm².", "search": "The learned potential PET-MAD with D3 and another learned potential proposed poses from 240 starts and 48 further moves. DFT took a few steps in 14 trials, and went on to relax 5. The search was for the whole molecule, and didn't look for its reactions, whose products may lie much lower. A further search with PET-MAD, from 80 more starts, let the molecule's ligands slip on its metal, and DFT's trials include its best whole poses. Starts were put in contact, so a barrier may lie between the gas and a structure here.", "known_errors": "Against 25 measured energies of small molecules on bare MgO, TiO₂ and ZnO, r²SCAN+rVV10 passed our check. It missed them by 0.12 eV on average (20% of their mean), always binding too strongly, and changes between like cases by 0.08 eV (23%). The other methods' errors in the energies were 9% in rev-vdW-DF2, 17% in RPBE-D3, 24% in HSE06-D3 and 19% in ωB97M-V. None of those adsorbates had Ru, so this case counts as unchecked. In 76 adsorptions of molecules on silicon and, less often, its oxide and nitride, mostly weak ones, the mean differences from our values corrected to CCSD(T) were 8% (0.05 eV) for r²SCAN+rVV10, 10% for rev-vdW-DF2, 12% for ωB97M-V, 15% for RPBE-D3 and 17% for HSE06-D3. In 70 random cases, two searches that were at least as thorough as this one differed by over 0.05 eV in five (by up to 1.2 eV, or about 50%), and in a sixth only one of them found a minimum with the molecule whole. So a lower structure is missed in a few per cent or more. In 25 cases, 1.3 to 2 times the area moved the energy by 0.02 eV on average (1%), and 0.19 at most. In 27 cases on nine crystalline faces, a slab half as thick again moved it by 0.01 eV on average (1%) and 0.08 at most, but on rutile TiO₂(110) the thickness moved it by up to 0.3 eV (12%).", "notes": ["The face's indices are those of the setting Pbnm. The slab is one sheet, which is too thin for a step that removes Mo."], "doubts": ["Some of these results are doubtful; see the notes after them."], "adsorption_energy_eV": {"r²SCAN+rVV10": -1.11, "rev-vdW-DF2": -1.03, "RPBE-D3": -1.03, "HSE06-D3": null}, "why_null": {"HSE06-D3": "It was run only on the first mesh, which is too coarse for this state."}, "agreement": "The 3 functionals agree on the sign. They span 0.08 eV, or 7% of r²SCAN+rVV10's value.", "energy_from_the_free_adsorbate_on_the_first_mesh_which_is_too_coarse_eV": {"r²SCAN+rVV10": -1.06, "rev-vdW-DF2": -0.97, "RPBE-D3": -0.97, "HSE06-D3": -0.75}, "log10_of_the_desorption_rate_per_s": {"about": "Only an estimate, which takes the binding energy for the barrier. Its prefactor of 1e16 per second is assumed, and could be off by two or three powers of ten. Each 0.1 eV of error in the energy is about another, and r²SCAN+rVV10 mostly binds too strongly, so the true rate is probably higher, and may lie outside the range. A reaction may come first.", "150 °C": {"r²SCAN+rVV10": 3, "range_over_the_functionals": [3, 4]}, "300 °C": {"r²SCAN+rVV10": 6, "range_over_the_functionals": [6, 7]}}, "in_r²SCAN+rVV10": {"geometry": {"about": "A bond here is a distance within 0.4 Å of the sum of two covalent radii, or 0.3 Å with H.", "binding": "No atom of it is within bonding distance of the surface, and it has no ordinary hydrogen bond.", "pair_that_comes_nearest_to_a_bond_ang": {"adsorbate Ru to surface O": 3.48}, "height_of_its_lowest_C_over_the_outermost_O_ang": 1.83, "its_most_changed_bonds_free_and_adsorbed_ang": {"Ru–C": [[2.188, 2.245], [2.188, 2.243], [2.178, 2.207], [2.178, 2.203]], "C–C": [[1.523, 1.533], [1.497, 1.493], [1.497, 1.493], [1.428, 1.424]]}, "largest_move_in_the_slab_but_for_H_ang": {"O": 0.08}, "shortest_distance_to_its_periodic_images_ang": 4.3}, "parts_of_the_energy_on_the_first_mesh_eV": {"straining_the_slab": 0.11, "straining_the_adsorbate": 0.18, "between_its_periodic_images_without_the_slab": -0.02, "joining_the_two_in_those_shapes": -1.33}, "rVV10's_term_within_the_whole_eV": -0.57, "bader_charges_e": {"net_on_the_adsorbate's_atoms": 0.7}, "dipole_of_the_free_adsorbate_debye": 0.55, "shift_of_the_vacuum_level_on_adsorption_eV": -2.08, "moments_muB": {"free_adsorbate": 0.0, "clean_slab": 0.0, "slab_with_the_adsorbate": 0.0, "of_which_on_the_adsorbate_by_hirshfeld": -0.69, "largest_on_an_atom_of_the_slab": {"Mo": 0.07}}, "structure": {"about": "In Å, from the slab's nearest atom, with z along the outward normal.", "cell_ang": [[11.036, 0.0, 0.0], [0.0, 11.71, 0.0], [0.0, 0.0, 30.0]], "adsorbate": ["Ru 1.63 -0.03 3.07", "C 1.69 1.86 1.93", "C 0.57 1.93 2.82", "C -0.87 2.10 2.44", "C -1.40 3.47 2.85", "C 1.07 1.80 4.15", "C 2.49 1.69 4.09", "C 2.88 1.72 2.71", "H 1.64 1.93 0.86", "H -0.97 1.96 1.36", "H -1.47 1.32 2.92", "H -1.36 3.60 3.93", "H -2.43 3.59 2.52", "H -0.81 4.26 2.38", "H 0.47 1.81 5.05", "H 3.16 1.58 4.93", "H 3.88 1.65 2.32", "C 1.13 -1.92 4.09", "C 0.58 -1.99 2.77", "C -0.86 -2.13 2.42", "C -1.83 -1.83 3.55", "C 1.67 -1.86 1.85", "C 2.88 -1.75 2.59", "C 2.55 -1.78 3.98", "H 0.58 -1.97 5.01", "H -1.08 -1.50 1.55", "H -1.01 -3.16 2.07", "H -1.67 -0.82 3.95", "H -1.72 -2.54 4.37", "H -2.86 -1.89 3.19", "H 1.58 -1.86 0.78", "H 3.86 -1.65 2.15", "H 3.25 -1.71 4.80"], "nearest_atoms_of_the_slab": ["O 0.00 0.00 0.00", "O 0.09 -3.96 0.00", "O 0.09 3.92 0.00", "O 3.77 -0.01 0.02", "O -3.59 3.88 0.02", "O 3.74 3.87 0.02", "O 0.08 -2.01 -1.84", "O 3.74 -3.90 0.03", "O 0.08 1.90 -1.86", "O -3.58 -0.02 0.02", "O -3.58 -3.90 0.03", "O 3.75 -2.01 -1.86", "O 3.75 1.89 -1.86", "Mo 0.08 -3.77 -1.66", "O 1.91 -0.12 -2.18", "Mo 0.06 0.15 -1.67", "O 1.92 3.79 -2.20", "Mo 0.08 4.06 -1.67", "O 1.92 -4.02 -2.20", "Mo 3.76 0.14 -1.65", "Mo 3.76 -3.76 -1.64"]}}, "orbital_levels_from_the_vacuum_eV": {"about": "A thin slab's edges differ from a thick crystal's, and may be those of either face. An empty level within 1.2 eV of the vacuum is left out.", "r²SCAN+rVV10": {"clean_slab_over_the_whole_zone": {"highest_filled": -8.9, "lowest_empty": -6.58}, "free_adsorbate": {"highest_filled": -4.68}, "clean_slab_on_the_mesh": {"highest_filled": -9.01, "lowest_empty": -6.4}, "with_the_adsorbate_on_the_mesh": {"highest_filled": -4.54, "lowest_empty": -4.53, "shares_of_those_on_the_adsorbate": [0.03, 0.97]}}, "HSE06": {"clean_slab_over_the_whole_zone": {"highest_filled": -9.62, "lowest_empty": -6.35}, "free_adsorbate": {"highest_filled": -5.44}, "clean_slab_on_the_mesh": {"highest_filled": -9.74, "lowest_empty": -6.15}, "with_the_adsorbate_on_the_mesh": {"highest_filled": -4.23, "lowest_empty": -4.19, "shares_of_those_on_the_adsorbate": [0.18, 0.81]}}}, "notes_on_the_results": {"doubts": ["In RPBE, the slab with the adsorbate ended with another spin than that in which it was relaxed.", "In HSE06, the DFT code gave the warning gap_may_close for the slab with the adsorbate.", "With the adsorbate the slab has little or no gap in r²SCAN+rVV10, so the energy may depend more than usual on the cell, the mesh and the functional."]}, "runs_below": "They are those on the slab with its adsorbate, and any that ran out of memory. The references' had like inputs, and are left out with their warnings. The first steps were stopped after six on purpose, which the DFT code can call a failure.", "run_times": ["run in the DFT code that needed more memory, 4 runs: 72 to 2,767 s each on 8 vCPUs (AMD EPYC, Intel Xeon).", "relaxations with a learned potential, and not DFT (105 atoms): 16 s on one shared H100.", "search for poses with the learned potential PET-MAD-S 1.6.0 and D3, 2 runs (105 atoms): 925 to 1,705 s each on 16 vCPUs (AMD EPYC, Intel Xeon).", "r²SCAN+rVV10 first steps from several poses in the DFT code, 4 runs (105 atoms): 996 to 2,590 s each on 8 vCPUs (Intel Xeon).", "r²SCAN+rVV10 relaxation, 7 runs (105 atoms): 71 to 1,383 s each on 8 vCPUs (AMD EPYC, Intel Xeon).", "r²SCAN+rVV10 single point, 4 runs (105 atoms): 497 to 701 s each on 16 vCPUs (AMD EPYC).", "r²SCAN+rVV10 relaxation (105 atoms): 251 s on 16 vCPUs (AMD EPYC).", "rev-vdW-DF2 and RPBE single points (105 atoms): 804 s on 16 vCPUs (Intel Xeon).", "run in the DFT code that needed more memory: 5,773 s on 16 vCPUs (AMD EPYC).", "HSE06 single point (105 atoms): 6,051 s on 32 vCPUs (AMD EPYC).", "r²SCAN+rVV10 single point, 2 runs (105 atoms): 552 to 614 s each on 32 vCPUs (AMD EPYC).", "rev-vdW-DF2 single point (105 atoms): 190 s on 32 vCPUs (AMD EPYC).", "RPBE single point (105 atoms): 516 s on 32 vCPUs (AMD EPYC)."]}